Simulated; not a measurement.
{"film": "amorphous InGaZnO₄ of low density (5.53 g/cm³)", "defect": "one added H", "method": "Plane-wave PAW DFT in VASP 6.6.1, with the potentials In_d, Ga_d_GW, Zn, O and H, at 450 eV, in a periodic amorphous cell of about 72 metal atoms, made self-consistent at the one k-point (¼, ¼, ¼). Each run begins with a rough one in PBEsol, which in a charged cell gives a BRMIX warning, as it starts from neutral atoms. Every run is a single point at a structure that r²SCAN relaxed in our DFT code, in a cell that a learned potential had quenched. A defect's structure is a minimum from a search about one site. It needn't be the lowest there, nor its charge the stable one. The cell has one defect for about 100 O, and a uniform background cancels any charge. Its O are matched to the perfect film's by the least movement, which also names any vacant site, and a distance from the defect is from the nearest of that site and its H. The O K edge is the absorption of X-rays by one O's 1s electron, in the dipole approximation, as the mean of three polarisations. The cell is made self-consistent, without spin, with a whole 1s electron or half of one taken from that O and from the cell, in the meta-GGA r²SCAN or LAK. With that density held, the empty levels are found at four special k-points. A line's energy is its level, plus the cost in total energy of the whole hole in the same functional, plus one constant for each method, which puts crystalline ZnO's highest peak at 537.6 eV, the median of seven published spectra, which span 1.1 eV. Lines are Gaussians, 1 eV wide at half height, and there are no vibrations or excitations of a second electron. Everything is for 528 to 548 eV. The edge is where the cross-section first reaches 0.25 Mb, the mean energy is weighted by it, and a peak is a maximum that stands out by 3% of the highest. An initial-state shift is the depth of r²SCAN's 1s level with no hole, less the mean in the perfect cell. For that, the levels of the half of the atoms that lie furthest from the defect are aligned with the perfect cell's. The O is the hydroxyl's, or at a vacancy the one within 4 Å whose level the vacancy changes most, up or down. It's compared with the O at the same site of the perfect film. A film's spectrum would be the mean over all its O. The initial-state shifts aren't corrected for the charged defect's periodic images or background. In, Ga and Zn count as bonded to O within 2.65, 2.35 and 2.5 Å, and to H within 2.45, 2.2 and 2.25, and H to O within 1.3.", "film's_making": "The film is modelled by 8 cubic, periodic and stoichiometric cells of 168 atoms, with no surface and no hydrogen of their own. A learned potential cooled each from a melt, at 10 K/ps from 1,900 to 700 K, in a swollen box that it then released, which left it less dense, with wider voids. r²SCAN relaxed the cells to zero pressure, though a cube keeps a shear stress of about 1 GPa, and aged them: it put a vacancy (neutral, and +2) or a proton at each O, or a hydride beside each metal atom, relaxed, undid that and relaxed again, and kept any form that was over 0.04 eV lower with no O–O or metal–metal bond. A wider search can still find lower ones. A sputtered or ALD film isn't made so, and its structure may differ.", "known_errors": "At three sites in r²SCAN with a whole hole, a 3×3×3 mesh in place of the four k-points changed the cross-section by 1% on average, and moved the edge and peaks by at most 0.1 eV, though a faint peak can come or go. No larger cell was tried, and no second code has repeated a spectrum.", "lab_check": "Six measured peaks of crystalline β-Ga₂O₃, In₂O₃ and Mg(OH)₂ were compared with our nearest ones. On the scale that we had fixed beforehand, from the highest peaks of ZnO and MgO, r²SCAN's with a whole hole were 1.0 eV off on average, or 30% of the peaks' spacing, which misses our bar of 15%. That matched different peaks of MgO, so after seeing the spectra we set the scale here on ZnO alone. On it the miss is 0.5 eV (15%) with a whole hole in either functional, which is no fresh test. Half a hole does as well on the oxides, but gives no separate first peak in the hydroxide. The heights weren't checked, and we found no measured spectrum of a film like these or of a defect.", "series": "O K edges: added H atoms in amorphous InGaZnO₄ of low density (5.53 g/cm³)", "cell": {"name": "cell 1, site 158", "atoms_with_no_defect": "In24 Ga24 Zn24 O96", "side_Å": 13.11, "film's_density_g/cm³": 5.53}, "charge": "+1", "hydrogen_is": "a hydroxyl", "atoms_within_4_Å_of_the_defect_or_described_below,_by_their_numbers_in_this_cell,_xyz_in_Å": "H 168: 0.00 0.00 0.00; O 157: -0.86 -0.31 -0.31; O 158: 2.07 -1.36 -0.58; O 132: 0.34 -1.92 1.89; In 19: -1.74 -1.86 0.97; In 11: -0.73 -1.65 -2.05; Ga 38: 1.27 -2.62 0.47; O 136: -0.33 -3.11 -0.39; O 79: -2.76 -1.77 -1.10; O 125: 0.97 -1.09 -3.19; In 23: 3.62 -0.14 0.09; O 122: 3.28 1.96 0.30; Ga 47: -0.16 -1.59 3.62; O 149: 3.33 0.04 2.17", "O": "atom 157", "is": "a hydroxyl's O", "neighbours_(and_how_many_O_each_metal_has)": "In at 2.19 Å (6 O), In at 2.20 Å (6 O); H at 0.965 Å", "from_the_defect_Å": 0.97, "in_the_perfect_film": "Ga at 1.89 Å (5 O), In at 2.08 Å (6 O), In at 2.20 Å (6 O)", "moved_from_there_Å": 1.22, "initial-state_shift_in_r²SCAN_eV": 0.21, "of_which_the_change_from_the_perfect_film_eV": 0.29, "absorption_in_the_perfect_film": {"cross-section_in_Mb_at_every_0.5_eV_from_528_eV": {"r²SCAN, whole hole": "0.00 0.00 0.00 0.00 0.01 0.06 0.19 0.39 0.61 0.85 0.94 0.86 0.86 0.83 0.72 0.67 0.61 0.56 0.53 0.49 0.49 0.50 0.48 0.48 0.54 0.55 0.53 0.49 0.44 0.42 0.42 0.44 0.45 0.44 0.41 0.39 0.37 0.38 0.37 0.36 0.37", "r²SCAN, half a hole": "0.00 0.00 0.00 0.01 0.03 0.10 0.22 0.36 0.55 0.82 0.95 0.91 0.91 0.99 0.96 0.85 0.75 0.69 0.66 0.65 0.65 0.62 0.57 0.61 0.65 0.63 0.60 0.60 0.55 0.50 0.50 0.52 0.53 0.52 0.49 0.45 0.44 0.43 0.41 0.40 0.41", "LAK, whole hole": "0.00 0.00 0.00 0.00 0.02 0.08 0.22 0.43 0.64 0.85 0.88 0.83 0.89 0.86 0.71 0.59 0.54 0.55 0.53 0.47 0.46 0.49 0.47 0.46 0.50 0.51 0.50 0.47 0.44 0.42 0.41 0.43 0.45 0.44 0.40 0.38 0.37 0.37 0.36 0.34 0.37"}, "peaks_in_eV_(and_Mb)": {"r²SCAN, whole hole": "532.9 (0.94), 540.4 (0.55), 543.9 (0.45)", "r²SCAN, half a hole": "533.0 (0.95), 534.6 (0.99), 540.1 (0.65), 543.8 (0.53)", "LAK, whole hole": "532.8 (0.90), 534.1 (0.90), 538.6 (0.49), 540.5 (0.51), 544.0 (0.45)"}, "edge_eV": {"r²SCAN, whole hole": 531.17, "r²SCAN, half a hole": 531.1, "LAK, whole hole": 531.09}, "mean_energy_eV": {"r²SCAN, whole hole": 538.4, "r²SCAN, half a hole": 538.53, "LAK, whole hole": 538.34}}, "absorption_with_the_defect": {"cross-section_in_Mb_at_every_0.5_eV_from_528_eV": {"r²SCAN, whole hole": "0.00 0.00 0.00 0.00 0.00 0.00 0.00 0.02 0.07 0.20 0.44 0.76 1.06 1.36 1.36 0.93 0.61 0.53 0.58 0.64 0.63 0.60 0.62 0.69 0.69 0.64 0.60 0.56 0.48 0.42 0.39 0.40 0.42 0.46 0.48 0.47 0.45 0.45 0.46 0.49 0.50", "r²SCAN, half a hole": "0.00 0.00 0.00 0.00 0.00 0.00 0.01 0.04 0.10 0.20 0.34 0.55 0.74 0.77 0.79 0.95 0.87 0.67 0.66 0.69 0.73 0.81 0.83 0.83 0.87 0.85 0.78 0.70 0.64 0.57 0.52 0.49 0.51 0.53 0.53 0.53 0.51 0.50 0.52 0.54 0.57", "LAK, whole hole": "0.00 0.00 0.00 0.00 0.00 0.00 0.00 0.02 0.08 0.23 0.54 0.96 1.30 1.37 1.07 0.72 0.58 0.52 0.54 0.60 0.59 0.55 0.58 0.68 0.68 0.61 0.56 0.55 0.50 0.43 0.40 0.41 0.43 0.46 0.46 0.43 0.42 0.42 0.44 0.48 0.49"}, "peaks_in_eV_(and_Mb)": {"r²SCAN, whole hole": "534.7 (1.43), 537.6 (0.65), 539.7 (0.70)", "r²SCAN, half a hole": "535.6 (0.96), 540.1 (0.87), 544.6 (0.54)", "LAK, whole hole": "534.3 (1.39), 537.6 (0.61), 539.7 (0.70), 544.7 (0.46)"}, "edge_eV": {"r²SCAN, whole hole": 532.62, "r²SCAN, half a hole": 532.71, "LAK, whole hole": 532.54}, "mean_energy_eV": {"r²SCAN, whole hole": 539.16, "r²SCAN, half a hole": 539.79, "LAK, whole hole": 539.06}}, "change_from_the_perfect_film_eV": {"edge": {"r²SCAN, whole hole": 1.45, "r²SCAN, half a hole": 1.61, "LAK, whole hole": 1.45}, "mean energy": {"r²SCAN, whole hole": 0.77, "r²SCAN, half a hole": 1.26, "LAK, whole hole": 0.72}}, "run_times": ["r²SCAN ground state, with core levels and field gradients, in VASP, 2 runs (168 to 169 atoms): 942 to 1,008 s each on 16 vCPUs (AMD EPYC, Intel Xeon).", "r²SCAN single point with a core hole, and its absorption at that density, in VASP, 2 runs (168 to 169 atoms): 1,611 to 2,459 s each on 16 vCPUs (AMD EPYC, Intel Xeon).", "r²SCAN single point with half a core hole, and its absorption at that density, in VASP, 2 runs (168 to 169 atoms): 2,270 to 2,576 s each on 16 vCPUs (AMD EPYC, Intel Xeon).", "LAK single point with a core hole, and its absorption at that density, in VASP, 2 runs (168 to 169 atoms): 2,327 to 2,469 s each on 16 vCPUs (AMD EPYC).", "LAK ground state, with core levels and field gradients, in VASP, 2 runs (168 to 169 atoms): 653 to 863 s each on 16 vCPUs (AMD EPYC)."]}